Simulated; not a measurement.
{"formula": "ScCl3", "space_group": "R-3", "property": "Bader charges", "method": {"name": "r²SCAN+rVV10, with Bader's analysis of the density", "program": "our DFT code", "known_error": "In our tests on over 100 crystals, our DFT code's and VASP's mean charges of an element differed by 0.01 e in the median, and by about 0.3 e at most, in perchlorates, where our DFT code's match a calculation with all the electrons."}, "notes": ["A Bader charge is not an oxidation state: in a salt it's usually smaller, and in an alloy it also counts how the atoms share the space.", "Our own script averages the atoms' charges, and gives any maximum of the density on a bond between two like atoms of a non-metal or metalloid to those atoms.", "The remaining notes are on the crystal's structure and ground state.", "The gap of a halide in r²SCAN+rVV10 is typically 25 to 35% too narrow, by our tests."], "values": {"mean_charges_e": {"Sc": 2.01, "Cl": -0.67}, "mean_basin_volumes_Å3": {"Sc": 9.5, "Cl": 30.7}}, "structure": {"cell": {"a": 6.346, "c": 17.579}, "sites": [["Sc", "6c", 0, 0, 0.1665], ["Cl", "18f", -0.0005, 0.3555, 0.5803]], "relaxed_in": "r²SCAN+rVV10", "starting_structure": "a measured one from the Crystallography Open Database"}, "ground_state": {"method": "r²SCAN+rVV10", "program": "our DFT code", "energy_above_hull_meV_per_atom": 0, "magnetic_order": "none"}, "run_times": {"this_property": ["Our DFT code, r²SCAN+rVV10 single point with Bader charges (8 atoms, 6×6×6 k-mesh): 16 s on 4 vCPUs (AMD EPYC)."]}}